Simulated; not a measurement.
{"formula": "HfPtSn", "space_group": "F-43m", "property": "the formation energy and the cohesive energy", "method": {"name": "the RPA on formation and cohesion, starting from the crystal as relaxed in r²SCAN", "program": "VASP 6.6.1", "as_run": ["VASP calculated the energy by the RPA, with exact exchange, on r²SCAN's orbitals, for the structure that r²SCAN relaxed, and moved no atom."], "by_quantity": ["formation energy: RPA; from white Sn", "cohesive energy: RPA"], "in_general": "Exact exchange plus correlation in the random-phase approximation (RPA), on r²SCAN's orbitals, for the relaxed crystal, its elements and most free atoms, without vibrations. It takes metals and magnets. In our tests it missed 41 measured formation enthalpies by 0.05 eV per atom on average, and r²SCAN by 0.07. Twelve light insulators' cohesive energies were 0.1 to 0.4 eV per atom below the measurements in Goldzak et al. (2022). VASP gives the exchange and correlation energies. In a second check, our DFT code repeats them for the crystal and most elements, but no free atom. Our own scripts combine and extrapolate runs with several cutoffs, k-meshes, boxes and frozen cores.", "caveats": ["The error is judged from the changes with the k-mesh and from tests against a second program. The cohesive energy's error also has an allowance for the free atoms, which is largest, and partly a guess, for an open d shell. Both errors leave out the RPA's own error.", "The RPA's orbitals, r²SCAN's and not PBEsol's, were chosen here partly because they matched measured energies and volumes slightly better, in tests that may have included this crystal."]}, "notes": ["VASP calculated the energy by the RPA, with exact exchange, on r²SCAN's orbitals, for the structure that r²SCAN relaxed, and moved no atom.", "The error is judged from the changes with the k-mesh and from tests against a second program. The cohesive energy's error also has an allowance for the free atoms, which is largest, and partly a guess, for an open d shell. Both errors leave out the RPA's own error. The calculations went as far as 125 k-points for HfPtSn."], "values": {"formation_energy_by_the_RPA_in_eV_per_atom": "-1.06 (from white Sn)", "cohesive_energy_by_the_RPA_in_eV_per_atom": 6.13}, "structure": {"cell": {"a": 6.344}, "sites": [["Hf", "4a", 0, 0, 0], ["Pt", "4c", 0.25, 0.25, 0.25], ["Sn", "4b", 0.5, 0.5, 0.5]], "relaxed_in": "r²SCAN", "starting_structure": "a calculated one from the Open Quantum Materials Database"}, "notes_on_the_results": {"notes": ["Formation energy by the RPA: −1.06 ± 0.03 eV per atom, from hcp Hf (space group P6_3/mmc), fcc Pt (space group Fm-3m) and white Sn (space group I4_1/amd), whose energies were found beforehand. Solid Hf, Pt and Sn are as r²SCAN+rVV10 relaxed them.", "r²SCAN itself gives a formation energy of −1.085 eV per atom, from grey Sn (space group Fd-3m). From the RPA's forms of the elements it would give about −1.13.", "Cohesive energy by the RPA: 6.13 ± 0.13 eV per atom, from free atoms, without zero-point motion. For comparison, it gives 6.3 ± 0.3 for hcp Hf, 5.6 ± 0.3 for fcc Pt and 3.28 for white Sn, in eV per atom.", "r²SCAN itself gives a cohesive energy of 6.19 eV per atom. On the same structure as the RPA, exact exchange alone gives 3.2 eV per atom. All of these leave out spin–orbit coupling, which lowers a free atom of Hf or Pt or Sn, whose shell is open. That alone would make a measured cohesive energy lower."], "on_the_method": {"uncertainty_of_the_calculation": {"formation energy": "0.03 eV per atom", "cohesive energy": "0.13 eV per atom"}}}, "run_times": {"this_calculation": ["Choice of k-meshes: 2 s on 4 vCPUs (AMD EPYC).", "VASP, r²SCAN ground state, 4 runs (3 atoms): from 13 s (3×3×3 k-mesh) to 27 s (864 k-points) on 16 vCPUs, summing to 69 s.", "VASP, RPA@r²SCAN total energy with its ground state (3 atoms, 3×3×3 k-mesh, 400 eV cutoff, all bands, 267 eV response cutoff): 3.5 min on 16 vCPUs (Intel Xeon).", "VASP, EXX@r²SCAN energy with its ground state, 2 runs (3 atoms, 3×3×3 k-mesh): 21 s each on 16 vCPUs.", "VASP, RPA@r²SCAN total energy at reduced cutoffs with its ground state, 2 runs (3 atoms, 320 eV cutoff, bands to 220 eV, 150 eV response cutoff): 60 s (3×3×3 k-mesh) and 2.2 min (4×4×4 k-mesh) on 16 vCPUs.", "VASP, RPA@r²SCAN total energy at reduced cutoffs with its ground state (3 atoms, 5×5×5 k-mesh, 320 eV cutoff, bands to 220 eV, 150 eV response cutoff): 3.2 min on 32 vCPUs (Intel Xeon).", "Together these used 4.0 vCPU-hours."]}}